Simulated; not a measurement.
{"formula": "Sr2Nb2O7", "space_group": "Cmc2_1", "property": "spontaneous polarisation and its reversal", "method": {"name": "r²SCAN, by the Berry phase along a path from a relaxed non-polar structure, at 0 K", "program": "The DFT code, with our own scripts for that structure, the path, the branch and the barrier", "known_error": "In our tests on 22 ferroelectric phases, the polarisation at 0 K was typically 28% from the one measured at finite temperature and usually too high, by half or more in all five with barriers under 5 meV per atom. At worst it was 6.6 times the measured one in SrBi₂Ta₂O₉ and 3.5 times in Sn₂P₂S₆, or 1.9 and 2.3 times other published values, which we took up only after seeing those misses. No measurement tests the barrier or the field."}, "notes": ["The polarisation is the change from the reference, a non-polar structure halfway to the reversed crystal, on the one branch that the Berry phase follows over 7 points of a path from there to the crystal, which are interpolated and not relaxed. It is the charge that this route carries, and one that moves other atoms, or turns whole molecules, can give another size or the opposite sign.", "The reference was relaxed with its symmetry held, and is given with its own axes, origin and order of sites.", "The shifts of the crystal's sites run from the reference to the crystal, and are measured from the mean of the O atoms.", "The reference is the top of the path. Another route could be easier.", "The ideal field comes from the path's steepest slope of the energy against the polarisation, with the whole crystal turning over at once. Real crystals switch at far lower fields, by moving the walls between domains, if they don't break down first.", "The remaining notes are on the crystal's structure and ground state.", "In a wide-gap oxide of Ti, V, Nb, Ta, Mo or W, the gap in r²SCAN is typically 0 to 15% below the measured edge of absorption, by our tests."], "structure": {"cell": {"a": 3.961, "b": 26.88, "c": 5.736}, "sites": [["Sr", "4a", 0, 0.0515, 0], ["Sr", "4a", 0, 0.2078, 0.4339], ["Nb", "4a", 0, 0.3383, 0.4677], ["Nb", "4a", 0, 0.4419, 0.9989], ["O", "4a", 0, 0.0486, 0.5265], ["O", "4a", 0, 0.1508, 0.0029], ["O", "4a", 0, 0.2855, 0.6798], ["O", "4a", 0, 0.3001, 0.2056], ["O", "4a", 0, 0.3895, 0.7947], ["O", "4a", 0, 0.4073, 0.3027], ["O", "4a", 0, 0.4924, 0.752]], "relaxed_in": "r²SCAN", "starting_structure": "a measured one from the Crystallography Open Database"}, "values": {"spontaneous_polarisation_μC_per_cm2": 28.2, "switching_barrier_upper_bound_meV_per_atom": 4.3, "polar_well_depth_upper_bound_meV_per_atom": 4.3, "ideal_switching_field_upper_bound_MV_per_cm": 2.7, "its_components_along_the_axes_μC_per_cm2": {"c": -28.2}, "quanta_between_branches_μC_per_cm2": {"c": 30.1}, "shifts_along_the_polarisation_Å": {"Sr1": 0.01, "Sr2": 0.39, "Nb1": 0.2, "Nb2": 0.02, "O1": -0.14, "O2": 0.0, "O3": 0.35, "O4": 0.33, "O5": -0.29, "O6": -0.25, "O7": 0.0}, "reference_band_gap_eV": 2.83, "reference_energy_above_the_crystal_meV_per_atom": 4.3, "reference_structure": {"space_group": "Cmcm", "cell": {"a": 3.968, "b": 27.189, "c": 5.706}, "sites": [["Sr", "4c", 0, 0.2881, 0.25], ["Sr", "4c", 0, 0.5528, 0.25], ["Nb", "4c", 0, 0.1609, 0.25], ["Nb", "4c", 0, 0.9444, 0.25], ["O", "4a", 0, 0, 0], ["O", "4c", 0, 0.4528, 0.25], ["O", "4c", 0, 0.6504, 0.25], ["O", "8f", 0, 0.0998, 0.0071], ["O", "8f", 0, 0.2072, 0.0117]]}}, "measured": ["Measured: spontaneous polarisation 9 μC/cm² (298 K)."], "ground_state": {"method": "r²SCAN", "program": "dft", "energy_above_hull_meV_per_atom": 0, "magnetic_order": "none"}, "notes_on_the_results": {"notes": ["The path has a gap at every point that was calculated."]}, "run_times": {"this_property": ["r²SCAN relaxation (22 atoms, 40 k-points, 8 steps): 97 s on 16 vCPUs (Intel Xeon).", "r²SCAN single point (22 atoms, 160 k-points): 12 s on 16 vCPUs (Intel Xeon).", "r²SCAN single point with band energies (22 atoms, 40 k-points, bands at 63 k-points): 22 s on 16 vCPUs (Intel Xeon).", "r²SCAN single point with band energies (22 atoms, 40 k-points, bands at 22 k-points): 37 s on 4 vCPUs (Intel Xeon).", "r²SCAN single point with Berry-phase polarisation, 7 runs (22 atoms, 245 k-points): 85 s to 2.9 min each on 16 vCPUs (Intel Xeon), summing to 14 min.", "Together these used 4.5 vCPU-hours."]}}